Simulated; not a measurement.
{"formula": "LiCeNi4", "space_group": "F-43m", "property": "electric field gradients and quadrupole couplings", "method": {"name": "r²SCAN", "program": "our DFT code", "known_error": "In our tests on 74 crystals, 83 quadrupole couplings of various elements lay typically 10% from the measured ones, and within 25% four times in five, though small ones can be far off."}, "notes": ["The gradients are for atoms at rest. Vzz is the tensor's principal value of largest size. A coupling is the size of eQVzz/h, for the isotope's tabulated quadrupole moment Q (Stone, IAEA, INDC(NDS)-0833, 2021).", "Spin–orbit coupling is left out, which can move the gradients at and beside Ce. In our tests it moved some heavy elements' by next to nothing, and Bi's in Bi₂Se₃ by over half.", "The gradient at Ni is less sure than the known error says. In our repeats of gradients over 0.3 × 10²¹ V/m² that passed our other checks, our DFT code's and VASP's sizes differed by over a quarter at 17 of 48 sites of Ni and 12 of 44 of Ir, against 4% of all others.", "The remaining notes are on the crystal's structure and ground state.", "r²SCAN leaves the 4f electron of trivalent Ce at the Fermi level, which can make an insulator a metal. A partly filled 4f shell has several states in r²SCAN, and a calculation can end in one that is up to 0.1 eV per atom above the lowest."], "structure": {"cell": {"a": 6.873}, "sites": [["Li", "4a", 0, 0, 0], ["Ce", "4c", 0.25, 0.25, 0.25], ["Ni", "16e", 0.6261, 0.6261, 0.6261]], "relaxed_in": "r²SCAN", "starting_structure": "a calculated one from the Alexandria database"}, "values": {"sites": {"Li": {"Vzz_1e21_V_per_m2": 0.0}, "Ce": {"Vzz_1e21_V_per_m2": 0.0}, "Ni": {"Vzz_1e21_V_per_m2": -4.4, "asymmetry": 0.0, "Vzz_axis": "along ⟨111⟩", "isotope": "61Ni", "quadrupole_coupling_size_MHz": 17.2, "highest_NQR_line_MHz": 8.62}}}, "ground_state": {"method": "r²SCAN", "program": "our DFT code", "energy_above_hull_meV_per_atom": 0, "magnetic_order": "none"}, "notes_on_the_results": {"notes": ["Among the atoms of Ni, Vzz lies along 4 different directions.", "By Löwdin's projections, Ni's d orbitals hold 8.85 electrons, and dxy + dx²−y² − (dxz + dyz)/2 − dz² is +0.10, with z along the axis of Vzz. These counts move charge from anions to cations, so they compare only between sites with like neighbours, and to about 0.03 electron. A positive imbalance makes Vzz more positive, but uneven p orbitals, which aren't counted, often outweigh it."]}, "run_times": {"this_property": ["Our DFT code, r²SCAN single point with electric field gradients, 2 runs (6 atoms): 19 s (13×13×13 k-mesh) and 33 s (17×17×17 k-mesh) on 4 vCPUs (AMD EPYC).", "Our DFT code, r²SCAN single point (6 atoms, 10×10×10 k-mesh): 9 s on 4 vCPUs (AMD EPYC).", "Together these used 4.1 vCPU-minutes."]}}